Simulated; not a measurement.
{"material": "amorphous Hf₅₄Y₂₄Al₁₁Ti₁₁ oxide", "nominal_atomic_percent": {"Al": 3.89, "Hf": 19.12, "O": 64.6, "Ti": 3.89, "Y": 8.5}, "how_its_cells_were_made": "The learned potential PET-MAD-S 1.6 cooled 6 melts of about 99 atoms (starting temperature 4200 to 4500 K) at 92 to 99 K/ps, with its pressure corrected to DFT's, to 45% of their starting temperature, and then to 300 K in a few ps. VASP, in r²SCAN+rVV10 without spin, then relaxed each glass's atoms and volume at 0 K. Springs kept the hot anions from pairing. So fast a quench leaves more disorder than a real glass has, and the composition may really crystallise or unmix.", "cell": "Number 5 of 6. One cell's values scatter about the glass's.", "atoms_in_the_cell": {"Al": 5, "Hf": 19, "O": 65, "Ti": 3, "Y": 9}, "structure": {"method": "A learned potential's quench, last relaxed in r²SCAN+rVV10 by our DFT code.", "cubic_cell_side_angstrom": 10.764, "positions_angstrom": {"Al": [[3.87, 1.51, 5.92], [1.9, 2.53, 0.32], [2.12, 5.22, 7.63], [9.14, 10.32, 8.58], [4.91, 4.72, 7.38]], "Hf": [[6.44, 9.54, 0.06], [3.98, 8.54, 8.87], [0.86, 9.53, 0.04], [10.75, 2.38, 7.83], [6.8, 6.09, 5.53], [0.42, 2.58, 3.03], [9.41, 1.68, 0.34], [1.14, 0.04, 5.53], [8.49, 1.04, 5.39], [0.88, 8.0, 7.87], [4.54, 4.0, 10.25], [5.89, 3.05, 4.94], [6.21, 1.84, 0.95], [2.66, 0.87, 8.98], [3.35, 4.52, 2.31], [2.74, 7.74, 2.64], [5.92, 6.56, 2.45], [9.58, 5.53, 7.19], [10.0, 10.09, 3.13]], "O": [[1.38, 3.66, 6.84], [6.37, 8.44, 1.87], [1.84, 0.62, 0.3], [1.99, 6.08, 1.79], [9.79, 4.1, 3.17], [4.08, 6.36, 3.38], [10.14, 0.04, 9.97], [7.93, 2.94, 1.39], [5.44, 7.81, 9.99], [7.67, 2.62, 4.1], [1.27, 10.51, 3.48], [8.16, 0.04, 3.52], [0.58, 5.65, 8.39], [1.51, 4.28, 3.8], [5.05, 6.26, 6.53], [1.31, 2.46, 9.33], [9.38, 3.6, 6.86], [6.88, 1.82, 6.54], [5.09, 1.09, 4.71], [2.6, 4.23, 0.3], [5.93, 4.88, 8.91], [6.15, 2.53, 9.89], [3.95, 0.74, 7.44], [10.42, 1.73, 4.76], [2.76, 7.1, 7.97], [2.49, 9.08, 1.19], [8.08, 8.0, 0.04], [0.19, 3.15, 0.9], [4.78, 8.88, 7.15], [4.84, 10.27, 9.64], [3.91, 9.17, 3.7], [2.32, 2.41, 2.16], [8.82, 5.82, 5.14], [9.24, 0.88, 7.38], [10.05, 10.09, 5.23], [4.26, 3.21, 6.43], [7.47, 9.85, 8.95], [7.77, 5.87, 2.01], [2.64, 5.54, 5.92], [1.2, 0.82, 7.41], [2.15, 9.59, 9.06], [4.85, 5.56, 1.02], [5.35, 0.12, 1.64], [3.65, 2.14, 10.21], [4.05, 3.71, 4.07], [2.36, 1.7, 5.08], [9.87, 8.95, 7.82], [3.51, 4.6, 8.52], [10.19, 9.07, 1.39], [6.53, 4.28, 6.47], [0.67, 7.71, 9.97], [1.54, 7.6, 4.1], [6.44, 4.85, 3.83], [10.2, 6.34, 1.57], [10.25, 1.03, 2.05], [10.75, 7.0, 6.28], [6.4, 7.63, 4.35], [4.9, 3.18, 1.56], [7.69, 0.47, 0.44], [1.86, 9.13, 6.36], [9.26, 8.07, 3.49], [7.34, 10.02, 5.83], [7.84, 6.93, 7.14], [8.7, 5.23, 8.96], [9.35, 2.6, 9.37]], "Ti": [[8.05, 4.08, 2.85], [2.54, 3.83, 5.29], [8.92, 7.53, 1.62]], "Y": [[3.51, 7.66, 5.66], [3.12, 0.25, 2.24], [6.1, 9.82, 3.75], [6.04, 10.67, 7.51], [7.56, 3.28, 8.3], [7.2, 6.73, 9.21], [8.88, 8.36, 5.77], [10.74, 6.13, 3.88], [0.71, 5.52, 0.01]]}}, "density": {"method": "The volume that VASP's r²SCAN+rVV10 gave after the learned potential's quench.", "known_error": "It was 4% from the measured density (root mean square) in 45 oxide glasses and dense films.", "g_per_cm3": 7.34}, "thermal_conductivity": {"method": "Calculated by the harmonic theory of Allen and Feldman, in r²SCAN+rVV10 without spin, by our plane-wave PAW DFT code. That relaxed the cell's atoms again at its volume, to 0.003 eV/Å, and found its force constants by perturbation theory, at 500 eV and Γ. They were interpolated to 4×4×4 wavevectors, with the long-ranged forces of the Born charges. A mode's diffusivity sums its couplings to the others by the heat flux, and we gave that sum's delta function a Gaussian's standard deviation of 1.1 meV, which is four spacings of the lower half of the modes. The modes have Bose–Einstein statistics, and the structure is frozen at every temperature. Anharmonicity, the long free paths of sound waves, any electrons' heat and a film's interfaces are left out.", "known_error": "It usually reads low, and it failed its check on films. For about 55 bulk oxide glasses at room temperature, it gave a median 0.8 of the measured value, and 0.65 to 1.1 for eight in ten. About a quarter of those were measured as diffusivities, which we multiplied by our own heat capacities. For 19 oxide and nitride films the median was 0.8 too, but that range was 0.5 to 1.6, and it predicted the changes between one laboratory's films no better than assuming none. In–Zn and In–Ga–Zn oxides read 0.45 to 0.75, and no oxide of Hf or Zr could be checked. Other temperatures are nearly unchecked, and the cold values can be much lower still, as Si₃N₄'s was at 100 K.", "at_300_k_w_per_m_k": 0.86, "along_x_y_and_z_at_300_k_w_per_m_k": [0.863, 0.894, 0.825], "by_temperature_w_per_m_k": {"100 K": 0.408, "150 K": 0.577, "200 K": 0.704, "250 K": 0.795, "300 K": 0.86, "400 K": 0.941, "500 K": 0.986, "600 K": 1.01}}, "dielectric_response": {"method": "Perturbation theory in r²SCAN+rVV10 by our DFT code, on a shifted 2×2×2 mesh, with the ions' part from the harmonic modes at Γ. One soft mode can dominate that part in a cell.", "known_error": "These weren't themselves checked against measurements. In 356 oxide cells both constants were a median 2% above those of a method in VASP, whose static constant erred by about 25% against measured oxides. That one was 1.6 to 1.8 times too high for five of nine films with much La or Zr, and only 0.4 to 0.6 of the four highest measured constants, those of Nb₂O₅, SrTa₂O₆, LaLuO₃ and a bismuth borate.", "electronic_dielectric_constant": 4.19, "static_dielectric_constant": 18.2, "mean_born_charges_e": {"Al": 2.9, "Hf": 4.82, "O": -2.4, "Ti": 4.68, "Y": 3.99}}, "run_times": ["r²SCAN+rVV10 relaxation, perturbation theory with a field and Allen–Feldman sums in our DFT code (101 atoms): 771 s on 16 vCPUs (AMD EPYC)."]}